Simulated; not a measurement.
{"series": "elimination from an adsorbed fragment, as the face changes (reaction: Si₂H₅* + H* → SiH₂* + SiH₄(g); crystal: Si; cover of the other sites: H)", "what_changes": "the face", "about": "These values are gathered from the members' own records, and the series may have further members that aren't given here. A pair of members is compared in the methods that have both. The methods disagree on it if two put it in opposite orders, each by more than any stated margin, and it's otherwise too close to tell if one is within that margin. Signs are counted likewise. A percentage is null where the mean size is within the margin. Agreement between methods doesn't show that they're right.", "quantities": [{"quantity": "the barrier from the lowest earlier minimum on the surface to the saddle, in eV", "methods_and_checks": ["Plane-wave PAW DFT on slabs in the DFT code, with no zero-point terms. A learned potential proposed the structures, r²SCAN+rVV10 converged them, and any other method is a single point on those. This sort of step hasn't been checked against measurements. Where 17 of our saddles' energies from the gas were set against experiments, mostly for small molecules on silicon and metals, r²SCAN+rVV10 was off by 0.38 eV on average (70% of their mean size), and too low in 16. On the same structures the error was 0.30 eV (55%) in rev-vdW-DF2, 0.28 eV (51%) in RPBE. RPBE has no dispersion term, so can put a state that dispersion binds, as it does a large adsorbed molecule, far too high. The methods' agreement is therefore also counted without it. A value “on a cluster” is a hybrid's on the slab, corrected to the named method on a cluster that is cut from it, and so isn't independent of that hybrid's."], "members": [{"member": "(001)-2×1 with rebonded SB steps, at two neighbouring rebonded atoms at a step's foot (Si–Si₂H₅ and Si–H)", "r²SCAN+rVV10": 2.6, "CCSD(T) on a cluster": 2.91, "HSE06-D3(BJ)": 2.58, "rev-vdW-DF2": 2.49, "RPBE": 2.61, "ωB97M-V on a cluster": 2.82}, {"member": "(001)-2×1 with unrebonded SB steps, at two neighbouring atoms of a step's edge (Si–Si₂H₅ and Si–H)", "note": "Its own record lists a doubt.", "r²SCAN+rVV10": 2.69, "CCSD(T) on a cluster": 2.85, "HSE06-D3(BJ)": 2.63, "rev-vdW-DF2": 2.52, "RPBE": 2.6, "ωB97M-V on a cluster": 2.83}, {"member": "(001)-2×1, at the two atoms of one dimer (Si–Si₂H₅ and Si–H)", "r²SCAN+rVV10": 2.59, "HSE06-D3(BJ)": 2.58, "rev-vdW-DF2": 2.52, "RPBE": 2.55}], "agreement": {"margin": 0.03, "all methods but CCSD(T) on a cluster and RPBE and ωB97M-V on a cluster": {"on_each_member's_sign": {"agree": 3, "disagree": 0}, "on_each_pair's_order": {"agree": 0, "disagree": 0, "too_close_to_tell": 3}}, "all methods": {"on_each_member's_sign": {"agree": 3, "disagree": 0}, "on_each_pair's_order": {"agree": 0, "disagree": 1, "too_close_to_tell": 2}}, "HSE06-D3(BJ) against r²SCAN+rVV10": {"on_each_member's_sign": {"agree": 3, "disagree": 0}, "on_each_pair's_order": {"agree": 2, "disagree": 0, "too_close_to_tell": 1}, "mean_difference": -0.03, "mean_absolute_difference_as_percent_of_the_mean_size": 1.1, "mean_absolute_difference_in_changes_between_members_as_percent_of_their_mean_size": 50.0}, "rev-vdW-DF2 against r²SCAN+rVV10": {"on_each_member's_sign": {"agree": 3, "disagree": 0}, "on_each_pair's_order": {"agree": 0, "disagree": 0, "too_close_to_tell": 3}, "mean_difference": -0.117, "mean_absolute_difference_as_percent_of_the_mean_size": 4.4, "mean_absolute_difference_in_changes_between_members_as_percent_of_their_mean_size": 100.0}, "RPBE against r²SCAN+rVV10": {"on_each_member's_sign": {"agree": 3, "disagree": 0}, "on_each_pair's_order": {"agree": 1, "disagree": 0, "too_close_to_tell": 2}, "mean_difference": -0.04, "mean_absolute_difference_as_percent_of_the_mean_size": 1.8, "mean_absolute_difference_in_changes_between_members_as_percent_of_their_mean_size": 100.0}, "CCSD(T) on a cluster against r²SCAN+rVV10": {"on_each_member's_sign": {"agree": 2, "disagree": 0}, "on_each_pair's_order": {"agree": 0, "disagree": 1}, "mean_difference": 0.235, "mean_absolute_difference_as_percent_of_the_mean_size": 8.9, "mean_absolute_difference_in_changes_between_members_as_percent_of_their_mean_size": 166.7}, "ωB97M-V on a cluster against r²SCAN+rVV10": {"on_each_member's_sign": {"agree": 2, "disagree": 0}, "on_each_pair's_order": {"agree": 0, "disagree": 0, "too_close_to_tell": 1}, "mean_difference": 0.18, "mean_absolute_difference_as_percent_of_the_mean_size": 6.8, "mean_absolute_difference_in_changes_between_members_as_percent_of_their_mean_size": 88.9}}}, {"quantity": "the largest rise on the whole way from the reactants to the products, any desorption included, in eV", "methods_and_checks": ["Plane-wave PAW DFT on slabs in the DFT code, with no zero-point terms. A learned potential proposed the structures, r²SCAN+rVV10 converged them, and any other method is a single point on those. This sort of step hasn't been checked against measurements. Where 17 of our saddles' energies from the gas were set against experiments, mostly for small molecules on silicon and metals, r²SCAN+rVV10 was off by 0.38 eV on average (70% of their mean size), and too low in 16. On the same structures the error was 0.30 eV (55%) in rev-vdW-DF2, 0.28 eV (51%) in RPBE. RPBE has no dispersion term, so can put a state that dispersion binds, as it does a large adsorbed molecule, far too high. The methods' agreement is therefore also counted without it. A value “on a cluster” is a hybrid's on the slab, corrected to the named method on a cluster that is cut from it, and so isn't independent of that hybrid's."], "members": [{"member": "(001)-2×1 with rebonded SB steps, at two neighbouring rebonded atoms at a step's foot (Si–Si₂H₅ and Si–H)", "r²SCAN+rVV10": 2.6, "CCSD(T) on a cluster": 2.91, "HSE06-D3(BJ)": 2.58, "rev-vdW-DF2": 2.49, "RPBE": 2.61, "ωB97M-V on a cluster": 2.82}, {"member": "(001)-2×1 with unrebonded SB steps, at two neighbouring atoms of a step's edge (Si–Si₂H₅ and Si–H)", "note": "Its own record lists a doubt.", "r²SCAN+rVV10": 2.69, "CCSD(T) on a cluster": 2.85, "HSE06-D3(BJ)": 2.63, "rev-vdW-DF2": 2.52, "RPBE": 2.6, "ωB97M-V on a cluster": 2.83}, {"member": "(001)-2×1, at the two atoms of one dimer (Si–Si₂H₅ and Si–H)", "r²SCAN+rVV10": 2.59, "HSE06-D3(BJ)": 2.58, "rev-vdW-DF2": 2.52, "RPBE": 2.55}], "agreement": {"margin": 0.03, "all methods but CCSD(T) on a cluster and RPBE and ωB97M-V on a cluster": {"on_each_member's_sign": {"agree": 3, "disagree": 0}, "on_each_pair's_order": {"agree": 0, "disagree": 0, "too_close_to_tell": 3}}, "all methods": {"on_each_member's_sign": {"agree": 3, "disagree": 0}, "on_each_pair's_order": {"agree": 0, "disagree": 1, "too_close_to_tell": 2}}, "HSE06-D3(BJ) against r²SCAN+rVV10": {"on_each_member's_sign": {"agree": 3, "disagree": 0}, "on_each_pair's_order": {"agree": 2, "disagree": 0, "too_close_to_tell": 1}, "mean_difference": -0.03, "mean_absolute_difference_as_percent_of_the_mean_size": 1.1, "mean_absolute_difference_in_changes_between_members_as_percent_of_their_mean_size": 50.0}, "rev-vdW-DF2 against r²SCAN+rVV10": {"on_each_member's_sign": {"agree": 3, "disagree": 0}, "on_each_pair's_order": {"agree": 0, "disagree": 0, "too_close_to_tell": 3}, "mean_difference": -0.117, "mean_absolute_difference_as_percent_of_the_mean_size": 4.4, "mean_absolute_difference_in_changes_between_members_as_percent_of_their_mean_size": 100.0}, "RPBE against r²SCAN+rVV10": {"on_each_member's_sign": {"agree": 3, "disagree": 0}, "on_each_pair's_order": {"agree": 1, "disagree": 0, "too_close_to_tell": 2}, "mean_difference": -0.04, "mean_absolute_difference_as_percent_of_the_mean_size": 1.8, "mean_absolute_difference_in_changes_between_members_as_percent_of_their_mean_size": 100.0}, "CCSD(T) on a cluster against r²SCAN+rVV10": {"on_each_member's_sign": {"agree": 2, "disagree": 0}, "on_each_pair's_order": {"agree": 0, "disagree": 1}, "mean_difference": 0.235, "mean_absolute_difference_as_percent_of_the_mean_size": 8.9, "mean_absolute_difference_in_changes_between_members_as_percent_of_their_mean_size": 166.7}, "ωB97M-V on a cluster against r²SCAN+rVV10": {"on_each_member's_sign": {"agree": 2, "disagree": 0}, "on_each_pair's_order": {"agree": 0, "disagree": 0, "too_close_to_tell": 1}, "mean_difference": 0.18, "mean_absolute_difference_as_percent_of_the_mean_size": 6.8, "mean_absolute_difference_in_changes_between_members_as_percent_of_their_mean_size": 88.9}}}, {"quantity": "the reaction energy, in eV", "methods_and_checks": ["Plane-wave PAW DFT on slabs in the DFT code, with no zero-point terms. A learned potential proposed the structures, r²SCAN+rVV10 converged them, and any other method is a single point on those. This sort of step hasn't been checked against measurements. Where 17 of our saddles' energies from the gas were set against experiments, mostly for small molecules on silicon and metals, r²SCAN+rVV10 was off by 0.38 eV on average (70% of their mean size), and too low in 16. On the same structures the error was 0.30 eV (55%) in rev-vdW-DF2, 0.28 eV (51%) in RPBE. RPBE has no dispersion term, so can put a state that dispersion binds, as it does a large adsorbed molecule, far too high. The methods' agreement is therefore also counted without it. A value “on a cluster” is a hybrid's on the slab, corrected to the named method on a cluster that is cut from it, and so isn't independent of that hybrid's."], "members": [{"member": "(001)-2×1 with rebonded SB steps, at two neighbouring rebonded atoms at a step's foot (Si–Si₂H₅ and Si–H)", "r²SCAN+rVV10": 1.28, "CCSD(T) on a cluster": 1.33, "HSE06-D3(BJ)": 1.38, "rev-vdW-DF2": 1.17, "RPBE": 0.83, "ωB97M-V on a cluster": 1.34}, {"member": "(001)-2×1 with unrebonded SB steps, at two neighbouring atoms of a step's edge (Si–Si₂H₅ and Si–H)", "note": "Its own record lists a doubt.", "r²SCAN+rVV10": 1.18, "CCSD(T) on a cluster": 1.22, "HSE06-D3(BJ)": 1.28, "rev-vdW-DF2": 1.09, "RPBE": 0.7, "ωB97M-V on a cluster": 1.23}, {"member": "(001)-2×1, at the two atoms of one dimer (Si–Si₂H₅ and Si–H)", "r²SCAN+rVV10": 1.35, "CCSD(T) on a cluster": 1.44, "HSE06-D3(BJ)": 1.49, "rev-vdW-DF2": 1.31, "RPBE": 1.07, "ωB97M-V on a cluster": 1.45}], "agreement": {"margin": 0.03, "all methods but CCSD(T) on a cluster and RPBE and ωB97M-V on a cluster": {"on_each_member's_sign": {"agree": 3, "disagree": 0}, "on_each_pair's_order": {"agree": 3, "disagree": 0}}, "all methods": {"on_each_member's_sign": {"agree": 3, "disagree": 0}, "on_each_pair's_order": {"agree": 3, "disagree": 0}}, "HSE06-D3(BJ) against r²SCAN+rVV10": {"on_each_member's_sign": {"agree": 3, "disagree": 0}, "on_each_pair's_order": {"agree": 3, "disagree": 0}, "mean_difference": 0.113, "mean_absolute_difference_as_percent_of_the_mean_size": 8.9, "mean_absolute_difference_in_changes_between_members_as_percent_of_their_mean_size": 23.5}, "rev-vdW-DF2 against r²SCAN+rVV10": {"on_each_member's_sign": {"agree": 3, "disagree": 0}, "on_each_pair's_order": {"agree": 3, "disagree": 0}, "mean_difference": -0.08, "mean_absolute_difference_as_percent_of_the_mean_size": 6.3, "mean_absolute_difference_in_changes_between_members_as_percent_of_their_mean_size": 41.2}, "CCSD(T) on a cluster against r²SCAN+rVV10": {"on_each_member's_sign": {"agree": 3, "disagree": 0}, "on_each_pair's_order": {"agree": 3, "disagree": 0}, "mean_difference": 0.06, "mean_absolute_difference_as_percent_of_the_mean_size": 4.7, "mean_absolute_difference_in_changes_between_members_as_percent_of_their_mean_size": 29.4}, "RPBE against r²SCAN+rVV10": {"on_each_member's_sign": {"agree": 3, "disagree": 0}, "on_each_pair's_order": {"agree": 3, "disagree": 0}, "mean_difference": -0.403, "mean_absolute_difference_as_percent_of_the_mean_size": 31.8, "mean_absolute_difference_in_changes_between_members_as_percent_of_their_mean_size": 117.6}, "ωB97M-V on a cluster against r²SCAN+rVV10": {"on_each_member's_sign": {"agree": 3, "disagree": 0}, "on_each_pair's_order": {"agree": 3, "disagree": 0}, "mean_difference": 0.07, "mean_absolute_difference_as_percent_of_the_mean_size": 5.5, "mean_absolute_difference_in_changes_between_members_as_percent_of_their_mean_size": 29.4}}}]}